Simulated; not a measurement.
{"formula": "TiTa2Nb2B6", "space_group": "Cmmm", "property": "plasma frequency and Fermi velocity", "method": {"name": "r²SCAN", "program": "The DFT code and BoltzTraP2 26.3.1", "known_error": "In our tests on 28 metals, its plasma frequencies missed the measured ones by 13% in the median and were mostly too high, most of all in the magnets Fe and FeSn, at 1.7 and 2.6 times the measured."}, "notes": ["BoltzTraP2 interpolated the bands from 2256 irreducible k-points. The sums over the Fermi surface are at 300 K, without spin–orbit coupling. The plasma frequency is Drude's, unscreened. All electrons are taken to have one mean free path λ, which isn't calculated. Correlations that make electrons heavier are left out."], "values": {"plasma_frequency_eV": 4.27, "rms_fermi_velocity_1e5_m_per_s": 6.07, "resistivity_times_mean_free_path_1e-16_ohm_m2": 17.3, "lowest_plasma_frequency_eV": 4.07, "highest_plasma_frequency_eV": 4.63, "resistivity_times_mean_free_path_along_best_axis_1e-16_ohm_m2": 14.7, "resistivity_times_mean_free_path_along_worst_axis_1e-16_ohm_m2": 19.0}, "structure": {"cell": {"a": 3.125, "b": 22.668, "c": 3.284}, "sites": [["Ti", "2a", 0, 0, 0], ["Ta", "4i", 0, 0.3868, 0], ["Nb", "4j", 0, 0.1938, 0.5], ["B", "4i", 0, 0.2724, 0], ["B", "4j", 0, 0.0802, 0.5], ["B", "4j", 0, 0.4616, 0.5]], "relaxed_in": "r²SCAN", "starting_structure": "a calculated one from the Open Quantum Materials Database"}, "ground_state": {"method": "r²SCAN", "program": "dft", "energy_above_hull_meV_per_atom": 13, "magnetic_order": "none"}, "notes_on_the_results": {"notes": ["The plasma frequency is 4.63 eV along a, 4.10 along b and 4.07 along c, with a root mean square of 4.27. On their own k-mesh, these sums have 0.20 states per eV and atom at the Fermi level.", "The resistivity times λ is 14.7 × 10⁻¹⁶ Ω m² along a, 18.7 along c and 19.0 along b, with a harmonic mean of 17.3."]}, "run_times": {"this_property": ["r²SCAN single point with band energies, 8 runs (11 atoms, 560 k-points): from 8 s (bands at 128 k-points) to 19 s (bands at 1,128 k-points) on 16 vCPUs, summing to 1.8 min.", "BoltzTraP2, band interpolation and Boltzmann transport, 4 runs (11 atoms, 7 bands): from 8 s (128 irreducible k-points) to 36 s (2,256 irreducible k-points) on 4 vCPUs (AMD EPYC), summing to 62 s.", "Together these used 33 vCPU-minutes."]}}